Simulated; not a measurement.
{"formula": "Ba8Ag2In", "space_group": "C2/m", "property": "electric field gradients and quadrupole couplings", "method": {"name": "r²SCAN", "program": "dft", "known_error": "In our tests on 74 crystals, 83 quadrupole couplings of various elements lay typically 10% from the measured ones, and within 25% four times in five, though small ones can be far off."}, "notes": ["The gradients are for atoms at rest. Vzz is the tensor's principal value of largest size. A coupling is the size of eQVzz/h, for the isotope's tabulated quadrupole moment Q (Stone, IAEA, INDC(NDS)-0833, 2021). A site's number counts its element's sites in the structure's order.", "Spin–orbit coupling is left out, which can move the gradients at and beside In. In our tests it moved some heavy elements' by next to nothing, and Bi's in Bi₂Se₃ by over half."], "caution": "Some of these results are doubtful; see the notes after them.", "structure": {"cell": {"a": 10.938, "b": 15.333, "c": 6.292, "beta": 103.74}, "sites": [["Ba", "4g", 0, 0.245, 0], ["Ba", "4i", 0.3633, 0, 0.198], ["Ba", "8j", 0.1862, 0.1307, 0.5943], ["Ag", "4h", 0, 0.3203, 0.5], ["In", "2a", 0, 0, 0]], "relaxed_in": "r²SCAN", "starting_structure": "a calculated one from the Alexandria database"}, "values": {"sites": {"Ba1": {"Vzz_1e21_V_per_m2": 3.99, "asymmetry": 0.41, "isotope": "137Ba", "quadrupole_coupling_size_MHz": 22.7, "highest_NQR_line_MHz": 11.7}, "Ba2": {"Vzz_1e21_V_per_m2": 9.96, "asymmetry": 0.83, "isotope": "137Ba", "quadrupole_coupling_size_MHz": 56.8, "highest_NQR_line_MHz": 31.5}, "Ba3": {"Vzz_1e21_V_per_m2": -4.29, "asymmetry": 0.51, "isotope": "137Ba", "quadrupole_coupling_size_MHz": 24.5, "highest_NQR_line_MHz": 12.8}, "Ag": {"Vzz_1e21_V_per_m2": -7.51, "asymmetry": 0.37}, "In": {"Vzz_1e21_V_per_m2": -1.21, "asymmetry": 0.58, "Vzz_axis": "at 90° to its shortest bond (to Ba)", "isotope": "115In", "quadrupole_coupling_size_MHz": 22.6, "highest_NQR_line_MHz": 3.66}}}, "ground_state": {"method": "r²SCAN", "program": "dft", "energy_above_hull_meV_per_atom": 83, "magnetic_order": "none"}, "notes_on_the_results": {"notes": ["By Löwdin's projections, In's p orbital along the axis of Vzz holds 0.83 electrons, and the two across it 0.79 each on average. These counts move charge from anions to cations, so they compare only between sites with like neighbours, and to about 0.03 electron. In our tests an imbalance of under 0.2 electron followed the gradient poorly.", "At Ba1, Ba2, Ba3 and Ag, a coarser mesh of k-points may change the gradient by up to a quarter, or by 0.04 × 10²¹ V/m² where it is small.", "Where the asymmetry is near 1, Vzz's sign and axis say little.", "The remaining notes are on the crystal's structure and ground state.", "The crystal's relaxation began in space group Cm with 11 atoms in the primitive cell, and ended within 0.03 Å of the higher symmetry of space group C2/m."]}, "run_times": {"this_property": ["r²SCAN single point with electric field gradients, 2 runs (11 atoms): 17 s (200 k-points) and 69 s (441 k-points) on 16 vCPUs.", "r²SCAN single point (11 atoms, 200 k-points): 47 s on 16 vCPUs (Intel Xeon).", "Together these used 35 vCPU-minutes."]}}